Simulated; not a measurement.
{"formula": "Ti5Si", "space_group": "R32", "property": "surface energy and work function", "of": {"face": "(0 1 -1 2)", "termination": "half a plane of TiSi, with Ti at 1.10 Å beneath it as cut"}, "method": {"name": "r²SCAN on a slab", "program": "dft", "known_error": "In our r²SCAN tests, work functions were 0.2 eV too low on average and up to 0.7 (37 faces of 16 crystals), and five elements' mean surface energies within 21% of measurement; compounds' are untested."}, "notes": ["The surface stress is rough: in our test on one face of a metal, it went from 0.8 to 1.9 N/m with the mesh and the thickness.", "The cut leaves half of one plane on each side, and a face that ends in a whole plane can have very different values.", "The cut breaks 33.8 Ti–Ti (2.67 to 3.45 Å) and 18.8 Ti–Si (2.70 to 2.91 Å) bonds per nm², for the two new faces together.", "The slab is bare and stoichiometric. A learned potential (PET-OMat) chose its cut and starting positions, from which r²SCAN relaxed it. A reconstruction may have been missed, and no other thickness was tried."], "structure": {"cell": {"a": 5.033, "c": 13.266}, "sites": [["Ti", "6c", 0, 0, 0.1511], ["Ti", "9d", 0.6038, 0, 0], ["Si", "3b", 0, 0, 0.5]], "relaxed_in": "r²SCAN", "starting_structure": "a calculated one from the Materials Project", "slab": {"atoms": 48, "thickness_A": 14.6, "surface_cell": {"a": 5.29, "b": 10.07, "gamma": 90.0}}}, "values": {"surface_energy_J_per_m2": 2.18, "work_function_eV": 3.85, "tensile_surface_stress_averaged_over_directions_N_per_m": 1.3, "outer_atoms_move_out_from_slab_middle_A": {"Si": -0.3, "Ti": -0.11}}, "ground_state": {"method": "r²SCAN", "program": "dft", "energy_above_hull_meV_per_atom": 53, "magnetic_order": "none"}, "notes_on_the_results": {"notes": ["Another cut of this face gives 2.17 J/m², as the mean of its two sides."]}, "run_times": {"this_property": ["The learned potential PET-OMat, first guess at the structure, which DFT may not use (6 atoms): 7 s on 4 vCPUs (Intel Xeon).", "The learned potential PET-OMat, screening and relaxations of candidate slabs, 4 runs (at most 112 atoms): from 46 s (1 face) to 2.2 min (12 faces) on 16 vCPUs, summing to 4.6 min.", "r²SCAN relaxation in a fixed cell, 5 runs (cell with vacuum): from 39 s (24 atoms, 64 k-points, 5 steps) to 2.9 min (48 atoms, 32 k-points, 6 steps) on 16 vCPUs (AMD EPYC), summing to 8.1 min.", "r²SCAN single point, 7 runs: from 25 s (24 atoms, 121 k-points, cell with vacuum) to 2.1 min (48 atoms, 66 k-points, cell with vacuum) on 16 vCPUs (AMD EPYC), summing to 8.2 min.", "r²SCAN single point, 3 runs (6 atoms): from 40 s (1,815 k-points) to 3.7 min (2,178 k-points) on 4 vCPUs (Intel Xeon), summing to 7.5 min.", "Together these used 6.1 vCPU-hours.", "These runs were for 5 cuts of its faces together."]}}